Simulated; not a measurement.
{"material": "amorphous SiO₂/largely crystalline HfO₂ with an oxide layer of 50% Dy and 50% Hg", "family": "dipole layers between amorphous silica and largely crystalline hafnia", "design": {"dopant": "Hg", "codopant": "Dy", "share": 50}, "added_cations_1e14_per_cm2": {"Dy": 3.63, "Hg": 3.63}, "method": "Learned potentials made this structure. NEP89 quenched the two films, and PET-MAD relaxed them, and then, with every mass set to 25 u, melted the middle of the stack at 5000 K, held it at 3200 K for 4.5 ps, cooled it to 1400 K in 9 ps and then to 100 K, and relaxed it. r²SCAN in our DFT code at 500 eV (PAW, Γ point, dipole correction) then relaxed it for up to 12 steps, towards 0.12 eV/Å. Atoms tagged 0 stayed where the potentials put them, and those tagged 2 moved as one body. The undoped stacks' and crystalline oxides' values were calculated beforehand in our DFT code, with the same PAW files. A threshold shift is the vacuum step of a blank, which is the same stack with a layer of HfO₂, less this stack's. The learned potential is poor for open 4f shells, so it melted Y in place of Dy, and only the DFT relaxation tells the two apart. There Dy is trivalent, with its 4f electrons held in the core, so their levels are left out of the gap.", "check_against_measurements": "This method missed its check: for six elements, differences between mean shifts were 0.32 V off, where 0.25 was allowed and predicting no change gives 0.44. That supports a large change's direction, and not its size. The other quantities are unchecked. Measured with Dy alone, in other stacks: about −0.25 V from a 1 nm cap, of which an unknown share reached the interface (Van Elshocht et al., Journal of Vacuum Science and Technology B 27, 209, 2009). No measured shift was compared for Hg.", "limits": "There is no silicon channel, gate metal or fixed charge, and the layer was put at the interface by hand. The potentials have no explicit long-range electrostatics. PET-MAD's energies favour large dipoles more than r²SCAN's do, so it probably exaggerates differences between layers. The slab's free faces can set its gap. The melt's height is fixed by an assumed volume for each oxide, which the added thickness mostly repeats.", "note": "This is one small glass. Its step scatters from glass to glass by 0.6 to 1.2 V, depending on the layer, so only the mean of many is a prediction. A state's shares are as our DFT code divides it among the atoms, and another division would give other shares.", "caution": "Some of these results are doubtful; see the notes after them.", "zero_of_the_shifts": "The blank only adds HfO₂ to HfO₂, which should shift nothing, yet its vacuum step lies 0.26 ± 0.05 V from that of the stack with no layer, for an unknown cause. So the zero of these shifts is unsure by about that much, and those from the blank were mostly more negative than the measured ones.", "r2SCAN": {"vacuum_step_hafnia_less_silica_eV": 0.139, "slab_gap_eV": 2.818, "highest_filled_state_shares": {"O": 0.95, "Si": 0.03, "Hf": 0.01, "Dy": 0.01, "Hg": 0.01}, "lowest_empty_state_shares": {"O": 0.52, "Si": 0.04, "Hf": 0.02, "Dy": 0.02, "Hg": 0.4}, "threshold_shift_V": -1.761, "largest_force_left_eV_per_angstrom": 0.089, "dopants": {"Dy": {"effective_coordination_number": 5.6, "oxygen_bond_angstrom": 2.265, "share_of_its_oxygens_on_Si": 0.5, "share_of_its_oxygens_on_Hf": 0.44}, "Hg": {"effective_coordination_number": 2.13, "oxygen_bond_angstrom": 2.034, "share_of_its_oxygens_on_Si": 0.57, "share_of_its_oxygens_on_Hf": 0.14}}, "Si_O_Si_bridges": 42, "oxygens_on_one_Si": 11, "O_O_bonds": 0}, "structure_from_the_learned_potentials": {"cell_angstrom": [10.5, 10.5, 29.0], "elements": "O Si O Si O O O Si Si Si Si O O O O O O O Si O O O O O O O O Si Si O O O Si Si Si Si O O O O O Si O Si Si O O Si O O O Si Si Si O O Si O O O O O O O O O O Si Si O O Si O O O O Hf O Hf O Hf O O O O O O O Hf O O O O Hf O Hf Hf Hf Hf Hf O O O O O O O O Hf Hf O O O O O O O O Hf Hf O O Hf O Hf O O Hf O Hf O Hf O O Hf O Hf O Hf Hf O Hf O O O Dy Dy Hg Hg O Hg O Hg O O O O Dy Dy O O O", "tags": "111000110111011110001100110111010010110011110001111000000001000001000001122112111111121221121221221122221211112111222112122222222112112122121122111111111111111111", "positions_angstrom": [[6.415, 6.03, 16.311], [2.474, 3.544, 14.212], [6.086, 2.994, 8.818], [8.991, 2.382, 6.328], [5.299, 9.043, 7.228], [9.316, 6.219, 5.242], [0.429, 0.98, 18.099], [5.878, 4.282, 9.794], [4.609, 7.704, 7.81], [2.353, 4.899, 11.488], [7.979, 4.479, 13.535], [2.801, 1.571, 10.73], [9.418, 9.768, 7.59], [7.681, 1.824, 10.43], [7.069, 5.354, 9.68], [0.802, 5.132, 11.842], [4.521, 5.036, 9.348], [3.86, 3.095, 8.116], [1.38, 1.75, 6.687], [6.755, 5.609, 5.235], [2.848, 3.865, 12.626], [4.43, 7.743, 9.426], [10.026, 8.776, 5.241], [5.055, 3.831, 5.976], [6.557, 5.234, 13.868], [5.792, 3.565, 11.242], [8.08, 2.36, 7.682], [3.734, 7.758, 10.95], [9.952, 5.913, 11.492], [5.953, 1.016, 12.28], [10.437, 7.407, 7.44], [8.754, 4.058, 14.861], [5.292, 5.45, 5.908], [2.692, 6.386, 6.259], [2.939, 1.292, 9.224], [8.342, 5.941, 8.868], [4.552, 6.65, 14.807], [9.601, 5.716, 9.889], [0.071, 2.704, 6.601], [8.96, 0.892, 5.624], [2.205, 4.249, 9.941], [0.685, 8.663, 11.123], [10.32, 7.47, 11.822], [6.724, 2.295, 11.743], [9.948, 10.167, 6.092], [8.339, 5.241, 7.427], [8.464, 3.611, 5.409], [7.179, 1.802, 8.884], [4.616, 8.589, 11.987], [0.664, 9.974, 12.077], [1.2, 2.475, 14.226], [4.161, 2.634, 6.594], [5.199, 0.071, 7.742], [8.218, 5.172, 5.808], [0.951, 0.298, 6.089], [2.693, 2.35, 5.922], [10.4, 7.28, 5.809], [2.547, 5.174, 7.352], [3.906, 0.121, 8.721], [10.396, 8.891, 9.723], [8.208, 7.57, 8.709], [5.4, 6.366, 7.275], [3.919, 6.022, 5.225], [6.625, 0.3, 8.45], [1.715, 1.569, 8.251], [3.293, 6.223, 11.424], [4.995, 1.237, 6.616], [9.597, 8.398, 8.44], [3.162, 4.442, 8.68], [3.12, 7.67, 7.153], [1.366, 6.71, 5.408], [6.236, 6.572, 14.784], [6.958, 7.855, 14.232], [1.838, 9.741, 23.771], [1.839, 6.243, 23.775], [3.029, 1.46, 17.794], [4.018, 4.515, 19.698], [1.836, 2.74, 23.771], [6.525, 9.546, 18.088], [0.16, 6.226, 20.12], [4.08, 1.024, 19.639], [7.838, 7.942, 17.988], [2.734, 4.534, 17.996], [5.394, 6.249, 20.071], [5.383, 2.778, 20.098], [4.243, 4.493, 21.761], [6.047, 9.994, 16.18], [9.492, 4.498, 21.76], [2.989, 7.992, 23.346], [5.346, 9.674, 20.051], [0.114, 9.719, 20.032], [9.496, 7.991, 21.762], [2.836, 6.209, 19.976], [2.985, 0.991, 23.344], [6.764, 0.994, 21.958], [1.35, 9.562, 18.297], [0.403, 9.741, 22.242], [5.654, 6.242, 22.246], [4.008, 7.981, 19.635], [9.18, 8.06, 19.586], [9.489, 0.997, 21.759], [1.518, 4.493, 21.957], [9.529, 9.745, 23.71], [9.527, 2.745, 23.711], [8.162, 6.275, 19.864], [9.531, 6.243, 23.717], [8.25, 1.531, 17.702], [2.618, 7.808, 18.042], [1.513, 2.786, 18.49], [9.252, 4.491, 19.642], [6.768, 4.494, 21.955], [5.325, 4.502, 18.168], [0.176, 2.714, 20.072], [5.297, 7.925, 18.105], [4.239, 0.992, 21.761], [7.09, 6.242, 23.774], [4.28, 9.744, 23.719], [7.99, 0.358, 14.253], [6.716, 2.816, 18.425], [8.234, 0.993, 23.343], [5.583, 0.979, 18.293], [4.28, 6.24, 23.714], [8.239, 7.992, 23.345], [1.523, 7.992, 21.955], [2.985, 4.49, 23.345], [7.087, 2.745, 23.772], [6.77, 7.991, 21.957], [5.65, 2.744, 22.245], [7.089, 9.741, 23.772], [9.312, 1.056, 19.49], [0.124, 7.905, 18.147], [5.651, 9.742, 22.246], [7.876, 4.496, 18.131], [8.113, 9.9, 19.494], [0.4, 2.743, 22.242], [2.845, 2.767, 19.975], [8.237, 4.493, 23.345], [1.514, 0.992, 21.954], [1.406, 6.183, 18.542], [0.402, 6.244, 22.245], [2.855, 9.82, 19.603], [6.716, 6.23, 18.336], [4.245, 7.998, 21.764], [4.277, 2.742, 23.714], [4.015, 10.413, 14.313], [6.034, 9.669, 13.631], [4.409, 4.635, 16.076], [1.525, 0.743, 15.153], [3.442, 0.606, 12.445], [8.761, 5.387, 12.426], [9.529, 10.426, 13.114], [7.654, 2.976, 12.894], [3.346, 8.174, 15.49], [8.141, 2.715, 19.946], [3.788, 2.792, 14.887], [6.148, 2.743, 16.323], [1.895, 9.575, 16.223], [8.097, 2.152, 15.544], [4.599, 1.147, 16.181], [2.234, 8.433, 10.749], [0.224, 4.459, 18.192], [2.387, 4.842, 15.138]]}, "structure_after_r2SCAN": {"cell_angstrom": [10.5, 10.5, 29.0], "elements": "O Si O Si O O O Si Si Si Si O O O O O O O Si O O O O O O O O Si Si O O O Si Si Si Si O O O O O Si O Si Si O O Si O O O Si Si Si O O Si O O O O O O O O O O Si Si O O Si O O O O Hf O Hf O Hf O O O O O O O Hf O O O O Hf O Hf Hf Hf Hf Hf O O O O O O O O Hf Hf O O O O O O O O Hf Hf O O Hf O Hf O O Hf O Hf O Hf O O Hf O Hf O Hf Hf O Hf O O O Dy Dy Hg Hg O Hg O Hg O O O O Dy Dy O O O", "tags": "111000110111011110001100110111010010110011110001111000000001000001000001122112111111121221121221221122221211112111222112122222222112112122121122111111111111111111", "positions_angstrom": [[6.378, 5.971, 16.007], [2.387, 3.542, 14.068], [6.081, 2.976, 8.816], [8.991, 2.382, 6.328], [5.299, 9.043, 7.228], [9.316, 6.219, 5.242], [0.448, 0.876, 17.73], [5.889, 4.263, 9.8], [4.609, 7.704, 7.81], [2.312, 4.884, 11.428], [7.979, 4.508, 13.398], [2.86, 1.65, 10.686], [9.418, 9.768, 7.59], [7.727, 1.819, 10.401], [7.073, 5.34, 9.666], [0.767, 5.076, 11.821], [4.52, 5.006, 9.368], [3.86, 3.095, 8.116], [1.38, 1.75, 6.687], [6.755, 5.609, 5.235], [2.833, 3.803, 12.49], [4.465, 7.714, 9.414], [10.026, 8.776, 5.241], [5.055, 3.831, 5.976], [6.492, 5.157, 13.604], [5.843, 3.545, 11.241], [8.08, 2.36, 7.682], [3.734, 7.737, 10.915], [9.969, 5.911, 11.425], [5.976, 1.004, 12.225], [10.437, 7.407, 7.44], [8.774, 4.195, 14.726], [5.292, 5.45, 5.908], [2.692, 6.386, 6.259], [2.965, 1.325, 9.192], [8.342, 5.941, 8.868], [4.522, 6.61, 14.502], [9.645, 5.72, 9.818], [0.071, 2.704, 6.601], [8.96, 0.892, 5.624], [2.144, 4.265, 9.879], [0.736, 8.652, 11.067], [10.391, 7.447, 11.76], [6.776, 2.268, 11.717], [9.948, 10.167, 6.092], [8.339, 5.241, 7.427], [8.464, 3.611, 5.409], [7.187, 1.795, 8.879], [4.611, 8.549, 11.952], [0.739, 9.947, 12.027], [1.093, 2.509, 14.122], [4.161, 2.634, 6.594], [5.199, 0.071, 7.742], [8.218, 5.172, 5.808], [0.951, 0.298, 6.089], [2.693, 2.35, 5.922], [10.4, 7.28, 5.809], [2.547, 5.174, 7.352], [3.906, 0.121, 8.721], [10.396, 8.909, 9.706], [8.208, 7.57, 8.709], [5.4, 6.366, 7.275], [3.919, 6.022, 5.225], [6.625, 0.3, 8.45], [1.715, 1.569, 8.251], [3.229, 6.218, 11.367], [4.995, 1.237, 6.616], [9.597, 8.398, 8.44], [3.162, 4.442, 8.68], [3.12, 7.67, 7.153], [1.366, 6.71, 5.408], [6.196, 6.519, 14.493], [6.994, 7.752, 13.936], [1.832, 9.639, 23.403], [1.833, 6.141, 23.407], [3.047, 1.334, 17.449], [4.013, 4.41, 19.347], [1.831, 2.638, 23.403], [6.526, 9.443, 17.778], [0.163, 6.116, 19.737], [4.084, 0.919, 19.287], [7.836, 7.845, 17.658], [2.762, 4.414, 17.63], [5.386, 6.149, 19.718], [5.376, 2.68, 19.742], [4.237, 4.391, 21.394], [6.028, 9.884, 15.859], [9.487, 4.397, 21.392], [2.983, 7.89, 22.979], [5.35, 9.577, 19.683], [0.116, 9.622, 19.663], [9.491, 7.889, 21.394], [2.827, 6.106, 19.589], [2.98, 0.889, 22.976], [6.758, 0.892, 21.59], [1.348, 9.45, 17.943], [0.397, 9.639, 21.874], [5.648, 6.141, 21.878], [3.995, 7.876, 19.274], [9.19, 7.957, 19.23], [9.484, 0.896, 21.391], [1.512, 4.391, 21.589], [9.524, 9.643, 23.342], [9.522, 2.643, 23.343], [8.169, 6.175, 19.522], [9.525, 6.141, 23.349], [8.282, 1.465, 17.37], [2.618, 7.713, 17.664], [1.525, 2.678, 18.132], [9.272, 4.396, 19.28], [6.762, 4.392, 21.588], [5.346, 4.404, 17.841], [0.18, 2.615, 19.697], [5.296, 7.825, 17.764], [4.234, 0.89, 21.393], [7.084, 6.14, 23.406], [4.274, 9.642, 23.351], [8.029, 0.32, 14.103], [6.73, 2.734, 18.113], [8.229, 0.891, 22.975], [5.613, 0.898, 17.953], [4.274, 6.138, 23.347], [8.234, 7.89, 22.977], [1.517, 7.89, 21.587], [2.98, 4.388, 22.977], [7.081, 2.643, 23.404], [6.764, 7.889, 21.589], [5.644, 2.642, 21.877], [7.083, 9.639, 23.404], [9.327, 0.962, 19.138], [0.121, 7.798, 17.789], [5.645, 9.64, 21.878], [7.892, 4.4, 17.782], [8.121, 9.813, 19.133], [0.394, 2.641, 21.874], [2.842, 2.657, 19.618], [8.232, 4.391, 22.977], [1.508, 0.89, 21.587], [1.405, 6.079, 18.151], [0.396, 6.142, 21.878], [2.862, 9.715, 19.234], [6.724, 6.138, 18.024], [4.239, 7.896, 21.396], [4.271, 2.64, 23.346], [3.995, 10.362, 14.135], [6.084, 9.63, 13.566], [4.4, 4.614, 15.808], [1.467, 0.702, 14.914], [3.464, 0.646, 12.355], [8.712, 5.413, 12.265], [9.572, 10.381, 13.011], [7.747, 2.941, 12.839], [3.243, 8.1, 15.106], [8.143, 2.621, 19.612], [3.694, 2.771, 14.718], [6.188, 2.691, 15.98], [1.772, 9.442, 15.839], [8.178, 2.205, 15.283], [4.634, 1.122, 15.897], [2.263, 8.433, 10.626], [0.24, 4.344, 17.819], [2.337, 4.89, 14.914]]}, "notes_on_the_results": {"known_limit": "Where our DFT code holds a lanthanide's 4f shell in the core, it uses pslibrary's PAW files with an added f projector. That projector was set by agreement with VASP, so a repeat in VASP isn't wholly independent. "}, "run_times": ["melt and quench of 2 cells with the learned potential PET-MAD, 64 runs (162 atoms): 2,277 to 5,205 s each on 4 vCPUs (AMD EPYC, Intel Xeon).", "r²SCAN relaxation in our DFT code, 122 runs (162 atoms): 187 to 1,549 s each on 16 vCPUs (AMD EPYC, Intel Xeon).", "HSE06 single point in our DFT code, 3 runs (162 atoms): 560 to 1,473 s each on 16 vCPUs (AMD EPYC, Intel Xeon)."]}